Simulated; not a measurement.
{"formula": "AgCd2GaTe4", "space_group": "I-42m", "property": "quasiparticle band gap", "method": {"name": "G₀W₀ from r²SCAN, without phonons or spin–orbit coupling, but for the values that name the coupling", "program": "dft", "known_error": "In our tests on 16 compounds of silver, whose filled d levels lie near the valence top, G₀W₀ from r²SCAN was 0.2 eV narrower than the measured gap on average."}, "notes": ["G₀W₀ from r²SCAN falls short by 0.4 eV in AgI, 0.5 in ZnO and, at worst, 1.35 in CdF₂.", "For the gap with spin–orbit coupling, each band edge is moved as the coupling moves it in r²SCAN.", "The DFT code gives the quasiparticle levels, and our own scripts extrapolate them in plane waves and k-points and interpolate them onto a denser mesh of k-points."], "structure": {"cell": {"a": 6.424, "c": 12.54}, "sites": [["Ag", "2a", 0, 0, 0], ["Cd", "4d", 0, 0.5, 0.25], ["Ga", "2b", 0, 0, 0.5], ["Te", "8i", 0.2396, 0.2396, 0.3823]], "relaxed_in": "r²SCAN+rVV10", "starting_structure": "a guess, made by putting other elements into another crystal's structure, and relaxing or resizing it with learned potentials"}, "values": {"band_gap_eV": 1.63, "gap_type": "direct", "valence_top_at": "Γ", "conduction_bottom_at": "Γ", "least_direct_gap_eV": 1.63, "numerical_error_eV": 0.07, "quasiparticle_weight_at_valence_top": 0.77, "quasiparticle_weight_at_conduction_bottom": 0.79, "gap_between_the_same_states_in_r²SCAN_eV": 0.99, "gap_between_the_same_states_with_bare_exchange_eV": 6.4, "band_gap_with_spin_orbit_eV": 1.43, "least_direct_gap_with_spin_orbit_eV": 1.43}, "ground_state": {"method": "r²SCAN+rVV10", "program": "dft", "energy_above_hull_meV_per_atom": 6, "band_gap_eV": 0.96, "band_gap_with_spin_orbit_eV": 0.76, "magnetic_order": "none"}, "notes_on_the_results": {"notes": ["G₀W₀ starts from r²SCAN without rVV10, whose gap on this structure is 0.99 eV.", "On 75 k-points, with the screening and the empty bands cut off at 100 eV, G₀W₀'s gap is an unconverged 1.46 eV. Extrapolating the mesh, from 32 and 75 points, changes that by +0.04 eV. Extrapolating the basis, by runs with harder PAW files and cutoffs of up to 260 eV on a coarser mesh, and by a remainder that is fitted to higher cutoffs in small cells, changes it by +0.13 eV. The numerical error is about ±0.07 eV, mostly from the basis."]}, "run_times": {"this_property": ["G₀W₀@r²SCAN quasiparticle energies with their ground state, 3 runs (8 atoms): from 23 s (32 k-points, 656 bands, 100 eV screening cutoff) to 58 s (4 k-points, 2,535 bands, 260 eV screening cutoff) on 16 vCPUs (AMD EPYC), summing to 2.1 min.", "G₀W₀@r²SCAN quasiparticle energies with their ground state, 3 runs (8 atoms, 4 k-points): from 14 s (656 bands, 100 eV screening cutoff) to 74 s (1,317 bands, 165 eV screening cutoff) on 4 vCPUs (AMD EPYC), summing to 2.1 min.", "r²SCAN+rVV10 single point with band energies, 2 runs (8 atoms, 5×5×5 k-mesh): 15 s (bands at 1 k-point) and 19 s (bands at 15 k-points) on 4 vCPUs (AMD EPYC).", "r²SCAN single point, 2 runs (8 atoms): 10 s (32 k-points) and 17 s (147 k-points) on 4 vCPUs (AMD EPYC).", "r²SCAN single point with band energies, 3 runs (8 atoms, 5×5×5 k-mesh): from 14 s (bands at 3 k-points) to 32 s (bands at 61 k-points) on 4 vCPUs (AMD EPYC), summing to 62 s.", "r²SCAN+SOC single point with band energies (8 atoms, 75 k-points, with a search for the band edges over many further k-points): 21 s on 16 vCPUs (AMD EPYC).", "Together these used 56 vCPU-minutes."]}}